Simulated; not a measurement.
{"formula": "Ba2Sr2Pt3", "space_group": "C2/m", "property": "relaxed structure and formation energy", "method": {"name": "r²SCAN", "program": "our DFT code", "known_error": "On alloys and other crystals with few anions or none in our tests, it missed measured formation enthalpies by 0.05 eV per atom and volumes by 1.5% on average. Its competing phases and elements may have used any of our builds. Put on one zero, their energies agreed within 0.13 meV per atom in nine of ten, but about one magnetic run in fifty ended in another state."}, "notes": ["A learned potential took the relaxation's first steps, and DFT finished it. No distortion of lower symmetry was looked for, except any that an order of spins or orbitals brings, so the crystal may be unstable against one.", "The values with spin–orbit coupling rest on a further run, with no atom moved. All the others leave it out. In our tests on six compounds, our DFT code and VASP differed by 0.01 eV per atom on average in the coupling's effect on the formation energy.", "The hull is built from a list of measured and predicted phases of these elements, in the same method. Most of those were relaxed by a learned potential and then loosely by DFT, which in a few left the potential's cell as it was.", "In our tests the cohesive energies of 22 transition metals missed by 0.4 eV per atom on average, and a compound carries its elements' errors in proportion.", "The states at the Fermi level are averaged over about 0.1 eV.", "A label such as Pt1 counts that element's sites, in the structure's order.", "The formation energy is relative to bcc Ba, fcc Sr (ferromagnetic in r²SCAN, unlike the real metal; the moments lower that metal by about 8 meV per Sr atom) and fcc Pt.", "Our list of phases has no other structure of this formula, so none was compared."], "structure": {"cell": {"a": 15.996, "b": 4.872, "c": 5.897, "beta": 105.29}, "sites": [["Ba", "4i", 0.3609, 0, 0.9256], ["Sr", "4i", 0.114, 0, 0.5511], ["Pt", "2a", 0, 0, 0], ["Pt", "4i", 0.2702, 0, 0.3561]], "relaxed_in": "r²SCAN", "before_relaxation": {"source": "a calculated one from the Alexandria database", "space_group": "C2/m", "cell": {"a": 16.267, "b": 4.881, "c": 6.013, "beta": 106.61}, "sites": [["Ba", "4i", 0.3592, 0, 0.9368], ["Sr", "4i", 0.1129, 0, 0.5344], ["Pt", "2a", 0, 0, 0], ["Pt", "4i", 0.2705, 0, 0.3634]]}}, "values": {"formation_energy_eV_per_atom": -0.744, "energy_above_hull_meV_per_atom": 84, "cohesive_energy_eV_per_atom": 4.27, "band_gap_eV": 0.0, "states_at_fermi_level_per_eV_per_atom": 0.38, "unenhanced_sommerfeld_coefficient_mJ_per_K2_per_mol_of_atoms": 0.89, "density_g_per_cm3": 7.76, "volume_Å3_per_atom": 31.66, "magnetic_order": "none", "formation_energy_with_spin_orbit_eV_per_atom": -0.682, "band_gap_with_spin_orbit_eV": 0.0, "states_at_fermi_level_with_spin_orbit_per_eV_per_atom": 0.39, "dimensions_of_bonding": 3, "is_polar": false, "nearest_neighbours_Å": {"Sr–Pt": 3.01, "Ba–Pt": 3.24}, "neighbours": {"Ba": "6 Pt at 3.24 to 3.35 Å and 4 Sr (2 at 3.82 and 2 at 3.87 Å)", "Sr": "5 Pt at 3.01 to 3.59 Å, 1 Sr at 3.53 Å and 4 Ba (2 at 3.82 and 2 at 3.87 Å)", "Pt1": "4 Ba at 3.25 Å and 4 Sr (2 at 3.28 and 2 at 3.59 Å)", "Pt2": "3 Sr (1 at 3.01 and 2 at 3.02 Å), 2 Pt at 3.13 Å and 4 Ba (1 at 3.24, 1 at 3.29 and 2 at 3.35 Å)"}, "lowest_mixture_of_other_formulas": [{"formula": "Sr3Pt2", "space_group": "R-3", "share_of_atoms": 0.476, "formation_energy_eV_per_atom": -0.808, "structure_is_from": "the Materials Project"}, {"formula": "BaPt", "space_group": "P6_3/mmc", "share_of_atoms": 0.381, "formation_energy_eV_per_atom": -0.893, "structure_is_from": "the Materials Project"}, {"formula": "Ba2Pt", "space_group": "R-3m", "share_of_atoms": 0.143, "formation_energy_eV_per_atom": -0.723, "structure_is_from": "Alexandria"}], "energy_above_that_mixture_meV_per_atom": 84}, "notes_on_the_results": {"notes": ["No lower state came from starting with parallel spins."]}, "run_times": {"relaxation_and_ground_state": ["The learned potential PET-MAD, first guess at the structure, which DFT may not use (7 atoms): 12 s on 4 vCPUs (AMD EPYC).", "Our DFT code, r²SCAN single point, 4 runs (7 atoms): from 12 s (144 k-points, light settings) to 22 s (144 k-points, spin-polarised, light settings) on 4 vCPUs (Intel Xeon), summing to 70 s.", "Our DFT code, r²SCAN single point (7 atoms, 392 k-points): 11 s on 16 vCPUs (Intel Xeon).", "Our DFT code, r²SCAN relaxation (7 atoms, 200 k-points, 7 steps): 12 s on 16 vCPUs (Intel Xeon).", "Our DFT code, r²SCAN single point with band energies (7 atoms, 200 k-points, bands at 311 k-points): 10 s on 16 vCPUs (Intel Xeon).", "Our DFT code, r²SCAN single point with density of states (7 atoms, 100 k-points, 800-point k-mesh for the density of states): 9 s on 16 vCPUs (Intel Xeon).", "Our DFT code, r²SCAN+SOC single point with density of states (7 atoms, 100 k-points, 800-point k-mesh for the density of states): 45 s on 16 vCPUs (Intel Xeon).", "Together these used 29 vCPU-minutes."]}}